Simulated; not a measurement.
{"formula": "Rb2NaAsCl6", "space_group": "I4/m", "property": "effective masses", "method": {"name": "r²SCAN+rVV10 without spin–orbit coupling or phonons, as the bare bands' conductivity masses, averaged over each edge's carriers at 300 K", "program": "The DFT code and BoltzTraP2 26.3.1", "known_error": "We have no test on bands as narrow as its holes', whose masses depend strongly on the functional, and whose real carriers often hop as small polarons, while in our tests the electrons' masses of 12 semiconductors were 8% off HSE06's."}, "notes": ["A carrier's mass is the harmonic mean over directions.", "The distance to the next band is the least at one k-point, among the states within 0.1 eV of the edge.", "Coordinates of k are in the reciprocal axes of the conventional cell.", "The remaining notes are on the crystal's structure and ground state.", "The gap of a halide in r²SCAN+rVV10 is typically 25 to 35% too narrow, by our tests."], "structure": {"cell": {"a": 7.196, "c": 10.49}, "sites": [["Rb", "4d", 0, 0.5, 0.25], ["Na", "2a", 0, 0, 0], ["As", "2b", 0, 0, 0.5], ["Cl", "4e", 0, 0, 0.2616], ["Cl", "8h", 0.2142, 0.3059, 0]], "relaxed_in": "r²SCAN+rVV10", "starting_structure": "a calculated one from the Open Quantum Materials Database"}, "values": {"electron_mass_mₑ": 0.75, "electron_masses_by_direction_mₑ": {"in the ab plane": 0.83, "along c": 0.63}, "electron_density_of_states_mass_mₑ": 1.9, "effective_density_of_conduction_states_at_300_K_per_cm3": 6.6e+19, "conduction_bottom_at": "zone-boundary point k = (0.5, 0, 0.5)", "distance_to_the_next_conduction_band_eV": 0.64, "hole_mass_mₑ": 3.1, "hole_masses_by_direction_mₑ": {"in the ab plane": 5.4, "along c": 1.7}, "hole_density_of_states_mass_mₑ": 5.8, "effective_density_of_valence_states_at_300_K_per_cm3": 3.5e+20, "valence_top_at": "zone-boundary point k = (0, 0, 1)", "distance_to_the_next_valence_band_eV": 0.77}, "ground_state": {"method": "r²SCAN+rVV10", "program": "dft", "energy_above_hull_meV_per_atom": 21, "magnetic_order": "none"}, "run_times": {"this_property": ["r²SCAN+rVV10 single point with band energies, 2 runs (10 atoms, 4×4×4 k-mesh): 11 s (bands at 34 k-points) and 12 s (bands at 1 k-point) on 4 vCPUs (Intel Xeon).", "r²SCAN+rVV10 single point with band energies, 4 runs (10 atoms, 4×4×4 k-mesh): from 14 s (bands at 320 k-points) to 22 s (bands at 237 k-points) on 16 vCPUs (Intel Xeon), summing to 66 s.", "BoltzTraP2, band interpolation and Boltzmann transport (10 atoms, 4 bands, 494 irreducible k-points): 3 s on 4 vCPUs (AMD EPYC).", "Together these used 19 vCPU-minutes."]}}